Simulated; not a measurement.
{"formula": "Tl2Sc2TeS6", "space_group": "C2/m", "property": "band gap", "method": {"name": "HSE06, without phonons or spin–orbit coupling, but for the values that name the coupling", "program": "dft", "known_error": "In our tests on 56 compounds of Tl, Pb or Bi, HSE06 without spin–orbit coupling missed the measured gap by 0.5 eV on average, and was usually too wide."}, "notes": ["HSE06's band edges were sought on its k-mesh, at points where the ground state's bands lie at or near their edges, and where its own levels pointed to a narrower gap. So a place that symmetry doesn't fix is usually taken from those bands, and is only rough.", "The change that spin–orbit coupling makes to the gap is from HSE06 made self-consistent with it.", "In our tests on 16 gaps under 4 eV, HSE06 with the coupling was 0.2 eV narrower than measured on average, and it can be 1 eV narrower in an ionic crystal.", "Coordinates of k are in the reciprocal axes of the conventional cell."], "structure": {"cell": {"a": 6.553, "b": 11.343, "c": 7.774, "beta": 106.49}, "sites": [["Tl", "4g", 0, 0.1669, 0], ["Sc", "4h", 0, 0.3323, 0.5], ["Te", "2c", 0, 0, 0.5], ["S", "4i", 0.2757, 0, 0.3079], ["S", "8j", 0.2352, 0.1687, 0.6926]], "relaxed_in": "r²SCAN+rVV10", "starting_structure": "a calculated one from the Alexandria database"}, "values": {"band_gap_eV": 1.89, "gap_type": "indirect", "valence_top_at": "zone-boundary point k = (0, 0, 0.5)", "conduction_bottom_at": "zone-boundary point k = (0.5, 0.5, −0.5)", "least_direct_gap_eV": 2.24, "least_direct_gap_at": "near k = (0.23, 0.13, −0.51)", "band_gap_with_spin_orbit_eV": 1.72, "least_direct_gap_with_spin_orbit_eV": 2.08}, "ground_state": {"method": "r²SCAN+rVV10", "program": "dft", "energy_above_hull_meV_per_atom": 19, "band_gap_eV": 1.49, "band_gap_with_spin_orbit_eV": 1.33, "magnetic_order": "none"}, "run_times": {"this_property": ["HSE06 single point with band energies, 2 runs (11 atoms): 11 s (18 k-points, bands at 3 k-points) and 16 s (63 k-points, bands at 6 k-points) on 16 vCPUs (AMD EPYC).", "HSE06+SOC single point with band energies (11 atoms, 18 k-points, bands at 3 k-points): 1.9 min on 16 vCPUs (Intel Xeon).", "Together these used 37 vCPU-minutes."]}}